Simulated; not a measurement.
{"material": "I4₁md TaAs(101) on P4₂/mnm Ti₂N(110)", "family": "joints between two conductors", "design": {"substrate": "Ti2N", "film": "TaAs", "fit": 1}, "method": "One abrupt interface between two stoichiometric slabs in vacuum, at 0 K, with the film strained to the substrate. Indices are on the axes of each space group's standard setting. Each crystal was relaxed beforehand in r²SCAN+rVV10 in VASP. The learned potential PET-MAD ranked its faces and endings, and with D3 chose the arrangement, and but for magnetic metals and some other magnets set the film's thinning and inner displacements and each slab's far face, which DFT holds as they are. r²SCAN+rVV10 in our DFT code (PAW, 480 eV, dipole correction) relaxed up to 6 Å on each side of the interface, and the same atoms of each slab alone, for up to three pairs of endings. The values are those of the pair with the highest work of separation less the cost of its two cuts, which is the potential's less what the bare slabs gain in DFT.", "check_against_measurements": {"summary": "The works were compared with published values for 30 pairs. The 6 pairs of solid elements, whose values rest on estimated surface energies, were 0.27 J/m² off (root mean square), but the 24 of a metal on a carbide, nitride or boride, mostly measured as liquid drops and then raised by 28% (the median by which the solid metals' calculated surface energies exceed their liquids' measured surface tensions), were 1.3 J/m² too high on average, and their differences hardly beat predicting none (1.15 against 1.26 J/m²). The work functions of 41 faces, nearly all of elements, were 0.31 eV off, and 0.11 eV too low on average. Works between other compounds, and the distance, are unchecked. About a fifth of the library was added after this comparison: most of its magnets, ordered alloys and semimetals, every crystal of over 24 atoms, and those with Pr, Nd or a noble gas.", "properties": {"work of separation": {"bar": "missed, with an error in a change of 1.18 J/m², against a bar of 0.45 and 1.44 for predicting no change", "least_change_taken_as_resolved": "1.45 J/m²"}, "contact potential": {"bar": "missed, with an error in a change of 0.41 eV, against a bar of 0.30 and 0.82 for predicting no change", "least_change_taken_as_resolved": "0.45 eV"}}}, "warnings": ["Nothing tests whether the two crystals would react, or whether this interface could be grown. Other faces, endings or oxygen contents can give very different values."], "caution": "Some of these results are doubtful; see the notes after them.", "substrate": {"formula": "Ti2N", "space_group": "P4_2/mnm", "lattice_lengths_A": [4.933, 4.933, 3.024], "face": "(110)", "cells_in_the_ending": 1, "outer_planes_before_relaxing": "Ti, Ti at 0.7 Å, Ti₂N₂ at 2.1 Å", "bare_work_function_eV": 3.39}, "film": {"formula": "TaAs", "space_group": "I4_1md", "lattice_lengths_A": [3.437, 3.437, 11.67], "face": "(101)", "cells_in_the_ending": 1, "outer_planes_before_relaxing": "As, As at 0.8 Å, Ta at 1.4 Å, Ta at 2.2 Å", "note": "The lattice lengths are the unstrained crystal's, and the bare levels the strained film's.", "bare_work_function_eV": 5.46}, "fit": "4 cells of TaAs(101) on 4 of Ti₂N(110), with [010] along [1-10], in 84.4 Å² and 160 atoms; the film is strained by +1.5% and −0.6% in the plane and −0.2% along its normal", "values": {"work_of_separation_J_per_m2": 3.99, "shortest_distance_across_A": 2.48, "contact_potential_eV": 2.06}, "standard_errors": {"work_of_separation_J_per_m2": 0.1, "contact_potential_eV": 0.4}, "definitions": {"work_of_separation_J_per_m2": "The energy to part the interface into two relaxed slabs, with the film still strained.", "shortest_distance_across_A": "The shortest distance between an atom of the substrate and one of the film.", "contact_potential_eV": "The film's work function less the substrate's, on the bare faces that join.", "standard_errors": "Rough allowances for tied endings, a field in a slab, charge in r²SCAN's bands or a semimetal's gap on the k-mesh. They aren't statistical, and leave out the method's own error."}, "search": ["the learned potential PET-MAD, with D3's dispersion, relaxed 48 placings of 6 pairs of endings, and has a work of separation of 4.35 J/m² for this one", "Ti₂N ends, before relaxing and in one cell of its face, in Ti, Ti at 0.7 Å, Ti₂N₂ at 2.1 Å", "TaAs ends, before relaxing and in one cell of its face, in As, As at 0.8 Å, Ta at 1.4 Å, Ta at 2.2 Å"], "other_endings": ["in the same DFT with TaAs ending in As, Ta at 0.6 Å, Ta at 1.4 Å, As at 2.5 Å, which ranks 0.06 J/m² behind: contact potential +1.27 eV and work of separation 3.78 J/m² (its joined cell's furthest atom, of Ta, moved 1.77 Å; less sure, for a rearranged joined cell)", "in the same DFT with Ti₂N ending in Ti, Ti₂N₂ at 1.4 Å, Ti at 2.8 Å, which ranks 0.62 J/m² behind: contact potential +1.78 eV and work of separation 3.30 J/m² (its joined cell's furthest atom, of As, moved 0.52 Å)", "another pair of endings ties with the first, in this ranking or in the potential's alone, so its values could have come first"], "bonding": "shortest distance across 2.48 Å (As–Ti, the film's atom first); contacts within 1.17 times their covalent radii and 0.7 Å of both atoms' shortest: As–Ti 33.2 per nm² at 2.48–2.86 Å, Ta–Ti 2.4 per nm² at 2.94–2.95 Å", "structure": {"cell_A": [[0.0, 6.977, 0.0], [-12.094, 0.0, 0.0], [0.0, 0.0, 40.32]], "symbols": "Ti Ti N N Ti Ti Ti Ti N N Ti Ti Ti Ti N N Ti Ti Ti Ti N N Ti Ti Ti Ti N N Ti Ti Ti Ti N N Ti Ti Ti Ti N N Ti Ti Ti Ti N N Ti Ti Ti Ti N N Ti Ti Ti Ti N N Ti Ti Ti Ti N N Ti Ti Ti Ti N N Ti Ti Ti Ti N N Ti Ti Ti Ti N N Ti Ti Ti Ti N N Ti Ti Ti Ti N N Ti Ti Ta Ta As As Ta Ta As As Ta Ta As As Ta Ta As As Ta Ta As As Ta Ta As As Ta Ta As As Ta Ta As As Ta Ta As As Ta Ta As As Ta Ta As As Ta Ta As As Ta Ta As As Ta Ta As As Ta Ta As As Ta Ta As As", "substrate_atoms": 96, "positions_from_the_learned_potential_A": [[-7.56, 5.56, 7.68], [-7.56, 1.41, 7.68], [-9.07, 6.97, 7.46], [-7.56, 3.48, 7.66], [-9.07, 3.49, 8.93], [-9.07, 6.97, 9.62], [-7.56, 2.07, 11.03], [-7.56, 4.9, 11.03], [-9.07, 3.49, 11.01], [-7.56, 6.97, 11.04], [-9.07, 0.0, 12.43], [-9.07, 3.49, 13.08], [-7.56, 5.56, 14.5], [-7.56, 1.42, 14.5], [-9.07, 0.0, 14.5], [-7.56, 3.49, 14.5], [-9.08, 3.48, 15.89], [-9.08, 6.95, 16.57], [-7.53, 2.07, 17.88], [-7.59, 4.9, 17.86], [-9.07, 3.43, 17.93], [-7.55, 6.97, 18.0], [-9.01, 6.84, 19.4], [-8.99, 3.11, 19.95], [-4.54, 5.56, 7.68], [-4.54, 1.41, 7.68], [-6.05, 6.97, 7.46], [-4.54, 3.48, 7.66], [-6.05, 3.49, 8.93], [-6.05, 6.97, 9.62], [-4.54, 2.07, 11.03], [-4.54, 4.9, 11.03], [-6.05, 3.49, 11.01], [-4.54, 6.97, 11.04], [-6.05, 0.0, 12.43], [-6.05, 3.49, 13.08], [-4.54, 5.56, 14.5], [-4.54, 1.42, 14.5], [-6.05, 0.0, 14.5], [-4.54, 3.49, 14.5], [-6.04, 3.5, 15.89], [-6.03, 0.04, 16.57], [-4.52, 2.14, 18.01], [-4.54, 5.0, 17.92], [-6.04, 3.54, 17.92], [-4.53, 0.07, 18.02], [-6.07, 0.17, 19.45], [-6.17, 3.82, 19.92], [-1.51, 5.56, 7.68], [-1.51, 1.41, 7.68], [-3.03, 6.97, 7.46], [-1.51, 3.48, 7.66], [-3.02, 3.49, 8.93], [-3.02, 6.97, 9.62], [-1.51, 2.07, 11.03], [-1.51, 4.9, 11.03], [-3.02, 3.49, 11.01], [-1.51, 6.97, 11.04], [-3.02, 0.0, 12.43], [-3.02, 3.49, 13.08], [-1.51, 5.56, 14.5], [-1.51, 1.42, 14.5], [-3.02, 0.0, 14.5], [-1.51, 3.49, 14.5], [-3.03, 3.51, 15.89], [-3.03, 0.04, 16.56], [-1.55, 2.09, 17.86], [-1.49, 4.92, 17.87], [-3.03, 3.56, 17.93], [-1.5, 0.02, 18.0], [-2.96, 0.14, 19.39], [-2.95, 3.91, 19.95], [-10.58, 5.56, 7.68], [-10.58, 1.41, 7.68], [-0.0, 6.97, 7.46], [-10.58, 3.48, 7.66], [-0.0, 3.49, 8.93], [-0.0, 6.97, 9.62], [-10.58, 2.07, 11.03], [-10.58, 4.9, 11.03], [-0.0, 3.49, 11.01], [-10.58, 6.97, 11.04], [0.0, 0.0, 12.43], [0.0, 3.49, 13.08], [-10.58, 5.56, 14.5], [-10.58, 1.42, 14.5], [0.0, 0.0, 14.5], [-10.58, 3.49, 14.5], [-12.09, 3.48, 15.89], [-12.08, 6.95, 16.57], [-10.59, 1.99, 17.93], [-10.57, 4.85, 18.01], [-12.09, 3.45, 17.92], [-10.58, 6.91, 18.02], [-0.02, 6.82, 19.45], [-0.14, 3.18, 19.92], [-6.24, 2.64, 32.86], [-2.35, 2.64, 32.17], [-4.42, 0.89, 31.89], [-1.2, 0.89, 30.67], [-4.8, 2.63, 29.82], [-1.57, 2.64, 28.85], [-3.47, 0.89, 28.4], [-0.12, 0.89, 27.56], [-3.8, 2.64, 26.47], [-0.59, 2.65, 25.65], [-2.45, 0.89, 25.03], [-5.23, 2.55, 24.34], [-2.94, 2.6, 23.1], [-5.67, 0.77, 22.46], [-1.49, 0.88, 21.63], [-4.41, 2.11, 20.72], [-0.19, 4.38, 32.86], [-8.4, 4.38, 32.17], [-10.47, 2.64, 31.89], [-7.25, 2.64, 30.67], [-10.85, 4.38, 29.82], [-7.62, 4.38, 28.85], [-9.52, 2.64, 28.4], [-6.17, 2.63, 27.56], [-9.85, 4.39, 26.47], [-6.63, 4.37, 25.65], [-8.51, 2.64, 25.03], [-11.27, 4.47, 24.34], [-8.99, 4.42, 23.1], [-11.69, 2.69, 22.6], [-7.47, 2.67, 21.9], [-10.47, 4.88, 20.73], [-6.24, 6.13, 32.86], [-2.35, 6.13, 32.17], [-4.42, 4.38, 31.89], [-1.2, 4.38, 30.67], [-4.8, 6.12, 29.82], [-1.57, 6.12, 28.85], [-3.47, 4.38, 28.4], [-0.12, 4.38, 27.56], [-3.8, 6.13, 26.47], [-0.6, 6.14, 25.67], [-2.46, 4.38, 25.03], [-5.23, 6.13, 24.36], [-2.93, 6.12, 23.09], [-5.65, 4.34, 22.61], [-1.42, 4.35, 21.9], [-4.49, 5.75, 20.87], [-0.19, 0.89, 32.86], [-8.4, 0.89, 32.17], [-10.47, 6.12, 31.89], [-7.25, 6.13, 30.67], [-10.85, 0.89, 29.82], [-7.62, 0.89, 28.85], [-9.52, 6.12, 28.4], [-6.17, 6.12, 27.56], [-9.85, 0.9, 26.47], [-6.65, 0.88, 25.67], [-8.49, 6.13, 25.03], [-11.28, 0.9, 24.36], [-8.97, 0.91, 23.09], [-11.72, 6.25, 22.46], [-7.54, 6.14, 21.63], [-10.53, 1.26, 20.85]], "relaxed_positions_A": [[-7.56, 5.56, 7.68], [-7.56, 1.41, 7.68], [-9.07, 6.97, 7.46], [-7.56, 3.48, 7.66], [-9.07, 3.49, 8.93], [-9.07, 6.97, 9.62], [-7.56, 2.07, 11.03], [-7.56, 4.9, 11.03], [-9.07, 3.49, 11.01], [-7.56, 6.97, 11.04], [-9.07, 0.0, 12.43], [-9.07, 3.49, 13.08], [-7.56, 5.56, 14.5], [-7.56, 1.42, 14.5], [-9.07, 0.0, 14.5], [-7.56, 3.49, 14.5], [-9.08, 3.48, 15.91], [-9.09, 6.96, 16.57], [-7.56, 2.06, 17.9], [-7.57, 4.88, 17.92], [-9.08, 3.47, 17.95], [-7.56, 6.96, 18.03], [-9.04, 6.96, 19.43], [-8.99, 3.39, 19.97], [-4.54, 5.56, 7.68], [-4.54, 1.41, 7.68], [-6.05, 6.97, 7.46], [-4.54, 3.48, 7.66], [-6.05, 3.49, 8.93], [-6.05, 6.97, 9.62], [-4.54, 2.07, 11.03], [-4.54, 4.9, 11.03], [-6.05, 3.49, 11.01], [-4.54, 6.97, 11.04], [-6.05, 0.0, 12.43], [-6.05, 3.49, 13.08], [-4.54, 5.56, 14.5], [-4.54, 1.42, 14.5], [-6.05, 0.0, 14.5], [-4.54, 3.49, 14.5], [-6.04, 3.49, 15.91], [-6.04, 0.0, 16.58], [-4.54, 2.07, 17.98], [-4.54, 4.93, 17.96], [-6.04, 3.5, 17.94], [-4.54, 0.01, 18.0], [-6.08, 0.05, 19.47], [-6.13, 3.51, 19.96], [-1.51, 5.56, 7.68], [-1.51, 1.41, 7.68], [-3.03, 6.97, 7.46], [-1.51, 3.48, 7.66], [-3.02, 3.49, 8.93], [-3.02, 6.97, 9.62], [-1.51, 2.07, 11.03], [-1.51, 4.9, 11.03], [-3.02, 3.49, 11.01], [-1.51, 6.97, 11.04], [-3.02, 0.0, 12.43], [-3.02, 3.49, 13.08], [-1.51, 5.56, 14.5], [-1.51, 1.42, 14.5], [-3.02, 0.0, 14.5], [-1.51, 3.49, 14.5], [-3.03, 3.49, 15.91], [-3.04, 0.02, 16.57], [-1.52, 2.1, 17.91], [-1.51, 4.92, 17.9], [-3.04, 3.51, 17.95], [-1.51, 0.02, 18.03], [-2.99, 0.02, 19.42], [-2.94, 3.58, 19.97], [-10.58, 5.56, 7.68], [-10.58, 1.41, 7.68], [-0.0, 6.97, 7.46], [-10.58, 3.48, 7.66], [0.0, 3.49, 8.93], [-0.0, 6.97, 9.62], [-10.58, 2.07, 11.03], [-10.58, 4.9, 11.03], [-0.0, 3.49, 11.01], [-10.58, 6.97, 11.04], [0.0, 0.0, 12.43], [0.0, 3.49, 13.08], [-10.58, 5.56, 14.5], [-10.58, 1.42, 14.5], [0.0, 0.0, 14.5], [-10.58, 3.49, 14.5], [-12.09, 3.49, 15.91], [-12.09, 6.97, 16.58], [-10.59, 2.05, 17.96], [-10.58, 4.9, 17.98], [-12.09, 3.48, 17.93], [-10.59, 6.96, 18.0], [-0.03, 6.92, 19.47], [-0.08, 3.47, 19.95], [-6.39, 2.63, 33.0], [-2.5, 2.63, 32.31], [-4.57, 0.89, 32.03], [-1.35, 0.89, 30.8], [-4.95, 2.63, 29.96], [-1.72, 2.63, 28.99], [-3.62, 0.89, 28.53], [-0.27, 0.89, 27.7], [-3.95, 2.64, 26.6], [-0.74, 2.6, 25.79], [-2.59, 0.85, 25.17], [-5.35, 2.69, 24.43], [-3.04, 2.49, 23.21], [-5.9, 0.91, 22.66], [-1.65, 0.67, 21.7], [-4.45, 1.79, 20.77], [-0.34, 4.38, 33.0], [-8.55, 4.38, 32.31], [-10.62, 2.63, 32.03], [-7.4, 2.63, 30.8], [-11.0, 4.38, 29.96], [-7.77, 4.38, 28.99], [-9.67, 2.63, 28.53], [-6.32, 2.63, 27.7], [-10.0, 4.38, 26.6], [-6.79, 4.41, 25.79], [-8.65, 2.68, 25.16], [-11.4, 4.33, 24.43], [-9.09, 4.52, 23.21], [-11.97, 2.46, 22.71], [-7.61, 2.78, 21.98], [-10.49, 5.18, 20.78], [-6.39, 6.12, 33.0], [-2.5, 6.12, 32.31], [-4.57, 4.38, 32.03], [-1.35, 4.38, 30.8], [-4.95, 6.12, 29.96], [-1.72, 6.12, 28.99], [-3.62, 4.38, 28.53], [-0.27, 4.37, 27.7], [-3.95, 6.13, 26.6], [-0.75, 6.08, 25.78], [-2.6, 4.34, 25.16], [-5.35, 6.2, 24.49], [-3.07, 6.02, 23.21], [-5.92, 4.55, 22.71], [-1.56, 4.23, 21.97], [-4.52, 5.42, 20.77], [-0.34, 0.89, 33.0], [-8.55, 0.89, 32.31], [-10.62, 6.12, 32.03], [-7.4, 6.12, 30.8], [-11.0, 0.89, 29.96], [-7.77, 0.89, 28.99], [-9.67, 6.12, 28.53], [-6.32, 6.12, 27.7], [-10.0, 0.89, 26.6], [-6.79, 0.94, 25.78], [-8.63, 6.17, 25.17], [-11.4, 0.81, 24.49], [-9.12, 0.99, 23.21], [-11.95, 6.11, 22.66], [-7.69, 6.34, 21.71], [-10.58, 1.55, 20.78]], "largest_force_eV_per_A": 0.073}, "notes_on_the_results": {"warnings": ["TaAs has few states at its Fermi level, which its faces, strain or doping can therefore move, and it's calculated without spin–orbit coupling."]}, "run_times": ["structure search with the learned potential PET-MAD and D3 (160 atoms): 246 s on 16 vCPUs (Intel Xeon).", "r²SCAN+rVV10 relaxation of a slab in our DFT code, 7 runs (64 to 160 atoms): 66 to 2,135 s each on 16 vCPUs (AMD EPYC, Intel Xeon).", "r²SCAN+rVV10 single point of a slab in our DFT code, 3 runs (160 atoms): 351 to 387 s each on 60 vCPUs (AMD EPYC).", "r²SCAN+rVV10 single point of a slab in our DFT code, 4 runs (64 to 96 atoms): 101 to 633 s each on 16 vCPUs (AMD EPYC, Intel Xeon)."]}